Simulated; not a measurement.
{"formula": "Sr2PdAg3", "space_group": "Pmm2", "property": "electric field gradients and quadrupole couplings", "method": {"name": "r²SCAN", "program": "our DFT code", "known_error": "In our tests on 74 crystals, 83 quadrupole couplings of various elements lay typically 10% from the measured ones, and within 25% four times in five, though small ones can be far off."}, "notes": ["The gradients are for atoms at rest. Vzz is the tensor's principal value of largest size. A coupling is the size of eQVzz/h, for the isotope's tabulated quadrupole moment Q (Stone, IAEA, INDC(NDS)-0833, 2021). A site's number counts its element's sites in the structure's order.", "The gradient at Pd is what is left of large parts that cancel. In our repeats of gradients over 0.3 × 10²¹ V/m² that passed our other checks, our DFT code's and VASP's sizes differed by over a quarter at 3 of 36 sites of Pd and 12 of 55 of Pt."], "caution": "Some of these results are doubtful; see the notes after them.", "structure": {"cell": {"a": 4.072, "b": 4.677, "c": 8.127}, "sites": [["Sr", "1a", 0, 0, 0], ["Sr", "1b", 0, 0.5, 0.4684], ["Pd", "1c", 0.5, 0, 0.3149], ["Ag", "1c", 0.5, 0, 0.6457], ["Ag", "1d", 0.5, 0.5, 0.1506], ["Ag", "1d", 0.5, 0.5, 0.816]], "relaxed_in": "r²SCAN", "starting_structure": "a calculated one from the Alexandria database"}, "values": {"sites": {"Sr1": {"Vzz_1e21_V_per_m2": 1.62, "asymmetry": 0.99, "isotope": "87Sr", "quadrupole_coupling_size_MHz": 11.9, "highest_NQR_line_MHz": 1.82}, "Sr2": {"Vzz_1e21_V_per_m2": 1.76, "asymmetry": 0.76, "isotope": "87Sr", "quadrupole_coupling_size_MHz": 13.0, "highest_NQR_line_MHz": 2.05}, "Pd": {"Vzz_1e21_V_per_m2": 4.66, "asymmetry": 0.08, "Vzz_axis": "along a", "isotope": "105Pd", "quadrupole_coupling_size_MHz": 74.3, "highest_NQR_line_MHz": 22.3}, "Ag1": {"Vzz_1e21_V_per_m2": 8.43, "asymmetry": 0.37}, "Ag2": {"Vzz_1e21_V_per_m2": 10.6, "asymmetry": 0.26}, "Ag3": {"Vzz_1e21_V_per_m2": 8.09, "asymmetry": 0.07}}}, "ground_state": {"method": "r²SCAN", "program": "our DFT code", "energy_above_hull_meV_per_atom": 33, "magnetic_order": "none"}, "notes_on_the_results": {"notes": ["By Löwdin's projections, Pd's d orbitals hold 9.54 electrons, and dxy + dx²−y² − (dxz + dyz)/2 − dz² is −0.04, with z along the axis of Vzz. These counts move charge from anions to cations, so they compare only between sites with like neighbours, and to about 0.03 electron. A positive imbalance makes Vzz more positive, but uneven p orbitals, which aren't counted, often outweigh it.", "At Sr1, Sr2, Ag1, Ag2 and Ag3, a coarser mesh of k-points may change the gradient by up to a quarter, or by 0.04 × 10²¹ V/m² where it is small.", "Where the asymmetry is near 1, Vzz's sign and axis say little."]}, "run_times": {"this_property": ["Our DFT code, r²SCAN single point with electric field gradients (6 atoms, 2,548 k-points): 29 s on 16 vCPUs (AMD EPYC).", "Our DFT code, r²SCAN single point with electric field gradients (6 atoms, 1,200 k-points): 51 s on 4 vCPUs (AMD EPYC).", "Our DFT code, r²SCAN single point (6 atoms, 576 k-points): 45 s on 4 vCPUs (AMD EPYC).", "Together these used 14 vCPU-minutes."]}}